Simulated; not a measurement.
{"formula": "V2CAs", "space_group": "P6_3/mmc", "property": "surface energy and work function", "of": {"face": "(0 0 0 1)", "termination": "half a plane of As, with V at 1.78 Å beneath it as cut"}, "method": {"name": "r²SCAN on a slab", "program": "dft", "known_error": "In our r²SCAN tests, work functions were 0.2 eV too low on average and up to 0.7 (37 faces of 16 crystals), and five elements' mean surface energies within 21% of measurement; compounds' are untested."}, "notes": ["The surface stress is rough: in our test on one face of a metal, it went from 0.8 to 1.9 N/m with the mesh and the thickness.", "The cut leaves half of one plane on each side, and a face that ends in a whole plane can have very different values.", "The cut breaks 35.8 V–As (2.53 Å) bonds per nm², for the two new faces together.", "The slab is bare and stoichiometric. A learned potential (PET-OMat) chose its cut and starting positions, from which r²SCAN relaxed it. A reconstruction may have been missed, and no other thickness was tried."], "structure": {"cell": {"a": 3.11, "c": 11.243}, "sites": [["V", "4f", "1/3", "2/3", 0.5915], ["C", "2a", 0, 0, 0], ["As", "2c", "1/3", "2/3", 0.25]], "relaxed_in": "r²SCAN", "starting_structure": "a calculated one from the Materials Project", "slab": {"atoms": 16, "thickness_A": 11.2, "surface_cell": {"a": 3.11, "b": 5.39, "gamma": 90.0}}}, "values": {"surface_energy_J_per_m2": 1.52, "work_function_eV": 5.46, "tensile_surface_stress_averaged_over_directions_N_per_m": 4.9, "outer_atoms_move_out_from_slab_middle_A": {"As": 0.03}}, "ground_state": {"method": "r²SCAN", "program": "dft", "energy_above_hull_meV_per_atom": 12, "magnetic_order": "none"}, "notes_on_the_results": {"notes": ["Another cut of this face gives 2.03 J/m², as the mean of its two sides."]}, "run_times": {"this_property": ["The learned potential PET-OMat, first guess at the structure, which DFT may not use (8 atoms): 9 s on 4 vCPUs (AMD EPYC).", "The learned potential PET-OMat, screening and relaxations of candidate slabs, 3 runs (at most 112 atoms): from 60 s (1 face) to 2.2 min (13 faces) on 16 vCPUs (AMD EPYC), summing to 4.8 min.", "r²SCAN relaxation in a fixed cell, 2 runs (32 atoms, 48 k-points, cell with vacuum): 4 s (5 steps) and 7 s (7 steps) on one H100 GPU.", "r²SCAN relaxation in a fixed cell, 2 runs (cell with vacuum, 5 steps): 21 s (8 atoms, 144 k-points) and 50 s (16 atoms, 84 k-points) on 4 vCPUs (Intel Xeon).", "r²SCAN single point, 7 runs: from 13 s (8 atoms, 1,944 k-points) to 4.1 min (32 atoms, 90 k-points, cell with vacuum) on 4 vCPUs, summing to 11 min.", "r²SCAN single point (32 atoms, 90 k-points, cell with vacuum): 5 s on one H100 GPU.", "Together these used 2.1 vCPU-hours and 16 s of an H100.", "These runs were for 4 cuts of its faces together."]}}